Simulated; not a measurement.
{"formula": "MoCo2Zn", "space_group": "P4/mmm", "property": "optical response and colour of a metal", "method": {"name": "r²SCAN", "program": "dft", "known_error": "In our tests on 21 metals, its reflectance near 633 nm missed the measured one by 4 percentage points in the median, but by 19 to 28 in copper, TiN and AuAl₂, and in an earlier test by 38 in VN."}, "notes": ["The spectrum is that of independent particles, without local fields or spin–orbit coupling. The free electrons' damping isn't calculated, but taken as 0.1 eV. The transitions between bands are smeared by 0.1 eV, and their lifetimes, which would smooth peaks and dips, are left out.", "A reflectance is a flat surface's at normal incidence, and the colour is that of its mirror reflection in daylight. They and ε are means over polarisations. The film is free-standing and has that mean ε, and the sunlight is AM1.5G. The sphere is far smaller than the wavelength, and a value for a range is a mean over photon energy. The dip is the lowest clear local minimum from 390 to 750 nm, and its place is only rough.", "These are the figures of the magnetic order that is given, and can change much with that order. The plasma energy and colour can be far off if the moments are false.", "The lowest plasmon is taken as the first energy at which ε₁ rises through zero with an ε₂ under 2, or under 5 if that zero is sharp. The strongest peak of energy loss can lie far higher. Over 8 eV ε₁ often grazes zero, so the plasmon can be many eV wide, and another zero could have counted. Its energy hasn't been tested against measurement.", "The remaining notes are on the crystal's structure and ground state.", "r²SCAN puts the magnetic metals Cr, Fe and Co too low in energy beside many of their compounds, so one that has been made can seem unstable, most of all where that element is among its competing phases.", "r²SCAN can give a metal moments that are too large, or that the real one lacks, and can choose the wrong order."], "structure": {"cell": {"a": 2.769, "c": 6.578}, "sites": [["Mo", "1a", 0, 0, 0], ["Co", "2h", 0.5, 0.5, 0.2561], ["Zn", "1b", 0, 0, 0.5]], "relaxed_in": "r²SCAN", "starting_structure": "a calculated one from the Alexandria database"}, "values": {"unscreened_plasma_energy_of_free_electrons_eV": 4.99, "least_unscreened_plasma_energy_over_polarisations_eV": 3.88, "polarisation_of_plasmon_and_onset": "across c", "lowest_plasmon_eV": 13.55, "interband_onset_eV": null, "reflectance_percent": {"450 nm": 55, "550 nm": 57, "633 nm": 58, "650 nm": 57}, "permittivity_at_633_nm": {"ε1": 4.7, "ε2": 30}, "dip_in_reflectance": {"wavelength_nm": 500, "reflectance_percent": 53}, "interband_ε2": {"0.5 eV": 40, "0.75 eV": 29, "1 eV": 39, "1.25 eV": 34, "1.5 eV": 26, "2 eV": 29, "3 eV": 22, "5 eV": 9.5}, "colour_CIELAB": {"L*": 80, "a*": 1, "b*": 1, "C*": 2}, "sunlight_absorbed_by_an_opaque_piece_percent": 40, "daylight_through_a_10_nm_film_percent": 17, "width_of_hyperbolic_range_eV": 0.0, "absorption_of_a_small_sphere_in_water_um2_per_um3": {"400 to 700 nm": 10, "700 to 1350 nm": 4.6}, "mean_interband_ε2_from_800_to_2500_nm": 33}, "ground_state": {"method": "r²SCAN", "program": "dft", "energy_above_hull_meV_per_atom": 72, "magnetic_order": "antiferromagnetic"}, "notes_on_the_results": {"notes": ["The free electrons' plasma energy is 4.99 eV (5.5 across c and 3.9 along c). The plasmon is given for light polarised across c, where the crystal conducts best. That polarisation's ε₁ first rises through zero at 1.05 eV, but with an ε₂ of 29 that is too damped to count as a plasmon. The lowest zero that is sharp, or has little loss, is the plasmon at 13.55 eV.", "Up to 8 eV, the mean ε₂ of the transitions between bands has a local peak of 39 at 1.0 eV. For light polarised across c, the ε₂ of the transitions between bands is already over 1 at 0.3 eV, the lowest energy that is looked at, so no onset is given. A clear window, in which it stays under 1 just above the plasmon, is looked for only where the plasmon lies under 5 eV.", "At 633 nm, depending on the polarisation, it reflects 59% across c and 55% along c, a contrast of 4 points.", "The absorption of a small sphere of it in water has no strong, clear peak between 0.5 and 5 eV, but rises to 55 μm² per μm³ by 5 eV. The sphere's plasmon needs ε₁ near −3.5 and a small ε₂.", "From 1.06 eV to 1.77 eV, ε₁ is negative for one polarisation and positive for another, and that is the widest of several such stretches. But to count as hyperbolic it has to be larger in size than ε₂ in both, and no such range is 0.05 eV wide. Within that stretch it comes nearest at 1.20 eV, where ε is 4.8 + 31i across c and −13 + 47i along c."]}, "run_times": {"this_property": ["r²SCAN single point with independent-particle optics (8 atoms, 2,352 k-points, 588-point k-mesh for the optics, 125 bands, k·p interpolation between the k-points, spin-polarised): 74 s on 16 vCPUs (AMD EPYC)."]}}